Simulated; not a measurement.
{"formula": "YAl3(BO3)4", "space_group": "R32", "property": "point defect", "of": {"defect": "O vacancy", "site": ["O", "18f", 0.0331, 0.816, 0.1881]}, "method": {"name": "HSE06 supercell at one k-point, with the atoms held where r²SCAN left them after a search in PBEsol, and corrected for its size", "program": "VASP 6.6.1, with our DFT code for the band gap and the permittivities, and pydefect 0.10.1 for the correction", "known_error": "Seven anion vacancies' levels were 0.5 eV from measured ones on average."}, "notes": ["The remaining notes are on the crystal's structure and ground state.", "The gap in r²SCAN is typically 20 to 30% too narrow, by our tests."], "caution": "Some of these results are doubtful; see the notes after them.", "structure": {"cell": {"a": 9.286, "c": 7.225}, "sites": [["Y", "3a", 0, 0, 0], ["Al", "9d", 0.4442, 0, 0], ["B", "3b", 0, 0, 0.5], ["B", "9e", 0.557, 0, 0.5], ["O", "9e", 0.1488, 0, 0.5], ["O", "9e", 0.4087, 0, 0.5], ["O", "18f", 0.0331, 0.816, 0.1881]], "relaxed_in": "r²SCAN", "starting_structure": "a calculated one from the Materials Project"}, "values": {"host_band_gap_eV": 7.37, "stable_charges": null, "transition_levels": [{"charges": "+2/0", "above_valence_band_eV": 4.13, "below_conduction_band_eV": 3.24}, {"charges": "0/-2", "above_valence_band_eV": null, "below_conduction_band_eV": null}]}, "ground_state": {"method": "r²SCAN", "program": "our DFT code", "energy_above_hull_meV_per_atom": 0, "magnetic_order": "none"}, "notes_on_the_results": {"notes": ["Charges from +2 to −2 were calculated, in a supercell of 120 atoms whose images lie 11.0 Å apart. There, at one mean-value k-point, away from Γ, VASP relaxed 14 defect structures with PBEsol, and then, with r²SCAN, the best at each charge that the defect held. A relaxation stops, often at its first step in the second functional, once it is predicted to gain under 4 meV more in the first or 8 meV in the second, and that gain is counted. One that runs out of steps may have up to 50 meV left. The size correction (after Kumagai and Oba) uses a static permittivity of 9.8 to 10.9 by axis. Of three sites it is on the one that is lowest at a charge of +2, by 0.11 and 1.30 eV in PBEsol. Its other charges were started only there, and on another site its levels may differ.", "VASP then ran HSE06 on five of the defect's structures and on the perfect cell, with the atoms held. Those are the states that were stable in r²SCAN or might become so, and the hybrid hasn't tested any other charge. The valence-band top is the perfect cell's highest level, moved by r²SCAN's step from its k-point to the true top, and the gap of 7.4 eV is HSE06's by our DFT code.", "The study in r²SCAN has these doubts. At a charge of −2, but for the move of the conduction-band bottom to HSE06's, electrons are bound hardly more deeply than in the perfect crystal, if at all, and may lie on the host. So that charge isn't counted. Whether a charge more negative than 0 is stable isn't known, since that turns on an energy that this method can't give. The hybrid ran only on its structures, so a level beside a charge of −2 isn't settled here either.", "As the Fermi level rises through the gap, the defect's charge seems to go from +2 to 0, then −2. (+2/0) lies 4.13 eV above the valence-band top and 3.24 eV below the conduction-band bottom. It takes more than one electron at once (negative U), and there the charge +1 lies 0.85 eV higher. (0/−2) isn't settled, and came out 6.01 eV above the valence-band top and 1.36 eV below the conduction-band bottom. It takes more than one electron at once (negative U), and there the charge −1 lies 0.17 eV higher.", "Counting from the valence-band top, the study from r²SCAN's energies, in the same gap, has (+2/0) at 4.05 eV; (0/−2) at 6.05 eV. Not all of that study's levels are settled.", "At a charge of +2, one O atom nearby moves 1.4 Å, to lie between two empty sites, and then has 2 B at 1.43 Å. At a charge of 0, one O atom nearby moves 2.8 Å, into the empty site (so that the vacancy is then on that atom's site), and then has 1 B at 1.37 Å and 1 Al at 1.86 Å. At a charge of −2, one O atom nearby moves 3.1 Å, into the empty site (so that the vacancy is then on that atom's site), and then has 1 B at 1.43 Å and 1 Al at 1.75 Å.", "At a charge of 0 and −2 the vacancy has moved from the site that is named to a neighbouring one, which may be of another kind. Only the nearest neighbours are listed, so longer bonds may be left out.", "HSE06 often makes so wide a gap too narrow, by a few tenths of an eV or, in the widest, by over 2 eV, so levels may lie further from one edge or both than is given, and one just inside the true gap may be missed."]}, "run_times": {"this_property": ["Our DFT code, r²SCAN single point (20 atoms, 4×4×4 k-mesh): 9 s on 4 vCPUs (AMD EPYC).", "Our DFT code, HSE06 single point with band energies (20 atoms, 28 k-points, bands at 4 k-points): 42 s on 16 vCPUs (AMD EPYC).", "Our DFT code, r²SCAN single point with band energies (20 atoms, 100 k-points, bands at 4 k-points): 10 s on 4 vCPUs (AMD EPYC).", "Our DFT code, r²SCAN DFPT Γ-point phonons, permittivity and Born charges with their ground state (20 atoms, 4×4×4 k-mesh, further k-points of its own for the field's response): 20 s on 16 vCPUs (AMD EPYC).", "pydefect, finite-size charge corrections, 20 runs: 2 to 3 s each on 4 vCPUs, summing to 44 s.", "Its runs, timed or not, include those on the perfect crystal, and the semilocal search for the defect's structures."]}}